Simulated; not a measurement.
{"material": "amorphous SiO₂/largely crystalline HfO₂ with an oxide layer of Dy, at 3.6×10¹⁴ cations/cm²", "family": "thinner and thicker dipole layers between amorphous silica and largely crystalline hafnia", "design": {"dopant": "Dy", "codopant": null, "share": 50, "cations": 4}, "added_cations_1e14_per_cm2": {"Dy": 3.63}, "method": "Learned potentials made this structure. NEP89 quenched the two films, and PET-MAD relaxed them, and then, with every mass set to 25 u, melted the middle of the stack at 5000 K, held it at 3200 K for 4.5 ps, cooled it to 1400 K in 9 ps and then to 100 K, and relaxed it. r²SCAN in our DFT code at 500 eV (PAW, Γ point, dipole correction) then relaxed it for up to 12 steps, towards 0.12 eV/Å. Atoms tagged 0 stayed where the potentials put them, and those tagged 2 moved as one body. The undoped stacks' and crystalline oxides' values were calculated beforehand in our DFT code, with the same PAW files. A threshold shift is the vacuum step of a blank, which is the same stack with a layer of HfO₂, less this stack's. The learned potential is poor for open 4f shells, so it melted Y in place of Dy, and only the DFT relaxation tells the two apart. There Dy is trivalent, with its 4f electrons held in the core, so their levels are left out of the gap. The blank's layer has as many cations as this one. What HSE06 adds to the blank is taken from a blank with eight. No cell was tested for whether bonds still join the silica to the hafnia.", "check_against_measurements": "At this dose the method failed its check. With La, Al and Y, mean shifts from the blank were 0.165 V off, where predicting no shift gives 0.166, though the three came out in the measured order. From the stack with no layer, which wasn't the check's zero, they were 0.05 V off. The measured values were interpolated or scaled from other doses, and the other elements and quantities are unchecked at this one. Measured with Dy alone, in other stacks: about −0.25 V from a 1 nm cap, of which an unknown share reached the interface (Van Elshocht et al., Journal of Vacuum Science and Technology B 27, 209, 2009).", "limits": "There is no silicon channel, gate metal or fixed charge, and the layer was put at the interface by hand. The potentials have no explicit long-range electrostatics. PET-MAD's energies favour large dipoles more than r²SCAN's do, so it probably exaggerates differences between layers. The slab's free faces can set its gap. The melt's height is fixed by an assumed volume for each oxide, which the added thickness mostly repeats.", "note": "This is one small glass. Its step scatters from glass to glass by 0.6 to 1.2 V, depending on the layer, so only the mean of many is a prediction. A state's shares are as our DFT code divides it among the atoms, and another division would give other shares.", "caution": "Some of these results are doubtful; see the notes after them.", "zero_of_the_shifts": "The blank only adds HfO₂ to HfO₂, which should shift nothing, yet its vacuum step lies 0.21 ± 0.05 V from that of the stack with no layer, for an unknown cause. So the zero of these shifts is unsure by about that much, and those from the blank were mostly more negative than the measured ones. This layer's mean shift is negative from the blank and positive from the stack with no layer, so the calculation doesn't show which way it moves a threshold.", "threshold_shift_of_all_cells_V": {"mean": -0.096, "standard_error": 0.072, "cells": 127, "mean_from_the_stack_with_no_layer": 0.116}, "r2SCAN": {"vacuum_step_hafnia_less_silica_eV": -1.861, "slab_gap_eV": 4.114, "highest_filled_state_shares": {"O": 0.93, "Si": 0.0, "Hf": 0.05, "Dy": 0.01}, "lowest_empty_state_shares": {"O": 0.39, "Si": 0.0, "Hf": 0.61, "Dy": 0.0}, "threshold_shift_V": 0.487, "largest_force_left_eV_per_angstrom": 0.435, "dopants": {"Dy": {"effective_coordination_number": 4.68, "oxygen_bond_angstrom": 2.207, "share_of_its_oxygens_on_Si": 0.59, "share_of_its_oxygens_on_Hf": 0.47}}, "Si_O_Si_bridges": 43, "oxygens_on_one_Si": 10, "O_O_bonds": 0}, "structure_from_the_learned_potentials": {"cell_angstrom": [10.5, 10.5, 28.0], "elements": "O O O O Si O Si O O O O O Si O O Si Si Si O Si Si O O O Si O Si O O Si O O O Si O O O O O Si Si O O Si O O O O O Si Si O O O O O O Si Si O Si O O O Si Si O O Si O O Si O Hf Hf O O O O O O O O O O O O Hf O O Hf Hf O O O Hf Hf O O Hf O Hf Hf O Hf Hf Hf Hf O O Hf O Hf O O O O O O O O O O Hf O O O O Hf Hf Hf Hf O O O O Hf O Hf O O Hf O O O O Dy O Dy O O Dy O Dy", "tags": "0100111100100001010001101111000100100000111011001000101111110001101011012121122222111221122212221112111211211122221211112111212221121222222121111111111111", "positions_angstrom": [[7.958, 3.794, 7.814], [6.153, 8.52, 10.2], [5.118, 6.359, 5.514], [9.864, 5.05, 6.263], [2.89, 9.701, 9.725], [0.836, 2.83, 9.961], [3.321, 4.585, 11.019], [6.263, 10.274, 12.14], [9.252, 0.925, 7.965], [0.346, 1.408, 5.832], [4.531, 3.781, 11.871], [6.62, 9.999, 7.827], [1.799, 3.466, 8.776], [5.679, 4.941, 7.602], [5.818, 0.955, 5.654], [2.337, 6.449, 14.52], [1.825, 1.175, 6.509], [6.159, 8.711, 11.82], [1.164, 7.209, 6.72], [4.845, 2.131, 6.205], [5.746, 4.946, 5.97], [6.314, 3.679, 9.868], [6.693, 2.384, 12.083], [1.703, 10.051, 6.515], [0.932, 1.375, 10.726], [4.866, 8.046, 12.526], [7.817, 6.341, 11.863], [6.738, 5.126, 12.002], [5.318, 7.782, 7.843], [0.31, 5.913, 7.294], [3.46, 8.271, 6.168], [1.989, 4.45, 11.85], [8.858, 8.914, 8.994], [5.643, 9.071, 8.776], [2.952, 8.716, 10.985], [2.117, 8.838, 8.594], [7.311, 4.863, 5.505], [4.976, 3.59, 5.453], [1.847, 2.175, 7.797], [2.095, 8.552, 6.995], [9.403, 7.468, 9.603], [2.131, 9.835, 17.401], [7.769, 0.657, 10.214], [9.296, 1.217, 6.335], [9.025, 5.917, 12.847], [3.182, 3.932, 9.524], [4.357, 10.012, 9.094], [9.771, 6.56, 8.32], [8.226, 6.54, 10.315], [6.4, 3.652, 8.286], [5.002, 7.804, 6.243], [8.697, 2.614, 5.759], [0.092, 7.521, 10.662], [8.28, 0.032, 5.786], [10.29, 0.333, 10.258], [8.572, 0.86, 12.855], [3.761, 6.167, 10.94], [9.008, 0.043, 9.317], [7.406, 0.894, 11.798], [2.216, 7.739, 15.481], [6.719, 10.214, 6.19], [3.318, 1.574, 5.932], [5.481, 2.404, 7.715], [0.911, 1.608, 12.323], [0.704, 2.147, 13.854], [8.514, 4.124, 6.317], [2.3, 0.612, 10.239], [6.064, 8.851, 5.565], [6.128, 3.745, 11.437], [7.351, 7.792, 12.414], [1.253, 4.799, 8.027], [3.522, 7.505, 11.847], [6.401, 2.395, 20.723], [8.899, 9.334, 18.391], [7.865, 2.392, 22.116], [2.389, 7.177, 12.962], [10.3, 4.2, 18.933], [1.147, 5.895, 20.726], [1.148, 9.4, 20.723], [1.15, 2.398, 20.733], [9.123, 9.408, 20.525], [3.912, 7.649, 22.482], [10.315, 5.851, 16.87], [10.003, 3.266, 14.01], [3.604, 5.465, 14.479], [6.718, 4.141, 22.545], [3.875, 9.409, 20.527], [0.691, 0.679, 16.859], [5.157, 5.926, 16.916], [3.91, 4.147, 22.493], [5.288, 7.643, 21.016], [7.87, 5.892, 22.115], [10.23, 9.275, 16.824], [1.473, 7.648, 22.535], [9.126, 2.396, 20.534], [5.282, 0.645, 21.015], [6.454, 4.237, 16.886], [7.166, 2.276, 17.119], [7.804, 4.246, 18.472], [0.032, 0.648, 21.018], [4.65, 3.102, 16.51], [6.351, 7.577, 17.272], [3.728, 9.262, 18.407], [6.723, 7.643, 22.541], [3.702, 5.811, 18.359], [6.298, 0.351, 16.969], [7.87, 9.397, 22.112], [3.832, 2.588, 18.324], [10.245, 0.668, 18.745], [4.717, 0.701, 18.605], [2.62, 5.895, 22.112], [6.397, 9.394, 20.726], [2.618, 2.396, 22.12], [9.158, 4.147, 22.489], [2.296, 5.566, 16.888], [1.466, 0.645, 22.544], [4.998, 9.164, 16.879], [9.96, 2.568, 16.879], [2.559, 7.558, 18.525], [2.122, 2.674, 14.428], [9.157, 0.645, 22.49], [10.295, 7.637, 18.866], [5.099, 4.14, 18.856], [8.955, 5.938, 18.406], [6.715, 0.645, 22.541], [2.07, 2.158, 17.335], [3.908, 0.648, 22.489], [1.469, 4.149, 22.547], [0.035, 7.648, 21.013], [8.698, 2.336, 18.461], [1.122, 7.715, 17.125], [0.034, 4.145, 21.021], [7.738, 7.596, 18.743], [9.125, 5.898, 20.529], [9.162, 7.649, 22.482], [3.877, 5.893, 20.529], [2.619, 9.4, 22.11], [3.875, 2.4, 20.534], [5.282, 4.142, 21.02], [7.318, 3.939, 15.069], [6.399, 5.891, 20.73], [1.094, 4.043, 17.428], [5.05, 7.599, 18.903], [7.707, 6.088, 16.629], [7.704, 0.486, 18.637], [0.202, 0.949, 14.9], [4.025, 3.454, 14.367], [7.529, 9.23, 16.799], [8.253, 1.873, 14.715], [0.85, 5.785, 14.335], [6.391, 0.829, 15.132], [9.222, 5.178, 14.9], [2.541, 4.114, 18.855], [0.599, 6.03, 12.112]]}, "structure_after_r2SCAN": {"cell_angstrom": [10.5, 10.5, 28.0], "elements": "O O O O Si O Si O O O O O Si O O Si Si Si O Si Si O O O Si O Si O O Si O O O Si O O O O O Si Si O O Si O O O O O Si Si O O O O O O Si Si O Si O O O Si Si O O Si O O Si O Hf Hf O O O O O O O O O O O O Hf O O Hf Hf O O O Hf Hf O O Hf O Hf Hf O Hf Hf Hf Hf O O Hf O Hf O O O O O O O O O O Hf O O O O Hf Hf Hf Hf O O O O Hf O Hf O O Hf O O O O Dy O Dy O O Dy O Dy", "tags": "0100111100100001010001101111000100100000111011001000101111110001101011012121122222111221122212221112111211211122221211112111212221121222222121111111111111", "positions_angstrom": [[7.958, 3.794, 7.814], [6.218, 8.544, 10.193], [5.118, 6.359, 5.514], [9.864, 5.05, 6.263], [2.897, 9.702, 9.707], [0.849, 2.817, 9.963], [3.31, 4.662, 10.952], [6.482, 10.217, 12.213], [9.252, 0.925, 7.965], [0.346, 1.408, 5.832], [4.479, 3.812, 11.807], [6.62, 9.999, 7.827], [1.799, 3.466, 8.776], [5.679, 4.941, 7.602], [5.818, 0.955, 5.654], [2.594, 6.341, 14.363], [1.825, 1.175, 6.509], [6.307, 8.682, 11.818], [1.164, 7.209, 6.72], [4.845, 2.131, 6.205], [5.746, 4.946, 5.97], [6.346, 3.699, 9.862], [6.507, 2.316, 12.046], [1.703, 10.051, 6.515], [0.966, 1.354, 10.695], [4.975, 8.066, 12.493], [7.885, 6.225, 11.887], [6.743, 5.065, 12.036], [5.318, 7.782, 7.843], [0.31, 5.913, 7.294], [3.46, 8.271, 6.168], [1.907, 4.684, 11.676], [8.858, 8.914, 8.994], [5.643, 9.071, 8.776], [2.995, 8.735, 10.98], [2.117, 8.838, 8.594], [7.311, 4.863, 5.505], [4.976, 3.59, 5.453], [1.847, 2.175, 7.797], [2.095, 8.552, 6.995], [9.408, 7.476, 9.593], [2.756, 9.485, 17.491], [7.773, 0.688, 10.192], [9.296, 1.217, 6.335], [9.093, 5.717, 12.856], [3.194, 3.945, 9.487], [4.357, 10.012, 9.094], [9.771, 6.56, 8.32], [8.314, 6.463, 10.348], [6.4, 3.652, 8.286], [5.002, 7.804, 6.243], [8.697, 2.614, 5.759], [0.1, 7.645, 10.632], [8.28, 0.032, 5.786], [10.298, 0.33, 10.259], [8.704, 1.137, 12.713], [3.886, 6.208, 10.865], [9.01, 0.048, 9.317], [7.448, 0.961, 11.781], [2.783, 7.35, 15.609], [6.719, 10.214, 6.19], [3.318, 1.574, 5.932], [5.481, 2.404, 7.715], [1.1, 1.515, 12.29], [1.159, 1.8, 13.886], [8.514, 4.124, 6.317], [2.32, 0.622, 10.16], [6.064, 8.851, 5.565], [6.074, 3.727, 11.411], [7.456, 7.702, 12.41], [1.253, 4.799, 8.027], [3.654, 7.533, 11.78], [6.87, 1.591, 20.654], [9.449, 8.509, 18.316], [8.335, 1.588, 22.046], [2.549, 7.217, 12.937], [10.748, 3.383, 18.867], [1.617, 5.091, 20.657], [1.617, 8.596, 20.653], [1.62, 1.594, 20.663], [9.593, 8.604, 20.456], [4.381, 6.845, 22.412], [10.664, 4.999, 16.813], [10.546, 2.93, 14.336], [3.717, 5.227, 14.202], [7.187, 3.337, 22.476], [4.344, 8.605, 20.457], [1.156, -0.08, 16.784], [5.543, 5.166, 16.822], [4.379, 3.343, 22.423], [5.757, 6.839, 20.947], [8.339, 5.088, 22.045], [10.826, 8.483, 16.771], [1.942, 6.844, 22.465], [9.595, 1.592, 20.464], [5.751, -0.159, 20.946], [6.856, 3.473, 16.895], [7.507, 1.517, 17.118], [8.224, 3.45, 18.474], [0.501, -0.156, 20.948], [5.017, 2.468, 16.392], [6.806, 6.796, 17.284], [4.189, 8.541, 18.328], [7.192, 6.839, 22.472], [4.121, 5.063, 18.3], [6.864, -0.507, 16.894], [8.34, 8.593, 22.042], [4.267, 1.795, 18.191], [10.725, -0.14, 18.696], [5.249, -0.045, 18.566], [3.089, 5.091, 22.042], [6.866, 8.59, 20.657], [3.088, 1.592, 22.051], [9.627, 3.343, 22.42], [2.638, 4.87, 16.841], [1.935, -0.159, 22.475], [5.516, 8.392, 16.836], [10.319, 1.708, 16.861], [2.992, 6.837, 18.386], [2.616, 2.321, 14.314], [9.626, -0.159, 22.421], [10.776, 6.792, 18.783], [5.534, 3.344, 18.777], [9.358, 5.122, 18.394], [7.184, -0.159, 22.471], [2.486, 1.481, 17.162], [4.377, -0.156, 22.419], [1.939, 3.345, 22.477], [0.504, 6.844, 20.944], [9.104, 1.525, 18.432], [1.516, 6.689, 17.011], [0.503, 3.341, 20.951], [8.204, 6.795, 18.762], [9.594, 5.094, 20.46], [9.631, 6.845, 22.413], [4.347, 5.089, 20.46], [3.088, 8.596, 22.041], [4.344, 1.596, 20.465], [5.751, 3.338, 20.951], [7.72, 3.286, 15.065], [6.868, 5.087, 20.66], [1.492, 3.249, 17.333], [5.493, 6.777, 18.856], [8.108, 5.311, 16.64], [8.212, -0.351, 18.525], [0.745, 0.465, 14.78], [4.405, 3.285, 14.342], [8.081, 8.327, 16.773], [8.791, 1.344, 14.842], [0.99, 5.913, 14.389], [7.261, -0.127, 15.105], [9.487, 4.74, 14.836], [2.988, 3.342, 18.723], [0.619, 6.272, 12.14]]}, "notes_on_the_results": {"known_limit": "Where our DFT code holds a lanthanide's 4f shell in the core, it uses pslibrary's PAW files with an added f projector. That projector was set by agreement with VASP, so a repeat in VASP isn't wholly independent. "}, "run_times": ["melt and quench of 2 cells with the learned potential PET-MAD, 64 runs (154 atoms): 2,453 to 8,651 s each on 4 vCPUs (AMD EPYC, Intel Xeon).", "r²SCAN relaxation in our DFT code, 128 runs (154 atoms): 119 to 1,497 s each on 16 vCPUs (AMD EPYC, Intel Xeon).", "HSE06 single point in our DFT code, 4 runs (154 atoms): 420 to 805 s each on 16 vCPUs (AMD EPYC, Intel Xeon)."]}